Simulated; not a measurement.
{"formula": "LiCdAs", "space_group": "F-43m", "property": "lattice thermal conductivity", "of": {"temperature_K": 600}, "method": {"name": "the phonons' Boltzmann equation with three-phonon, four-phonon and isotope scattering, and wave-like tunnelling between branches, on forces from r²SCAN", "program": "The DFT code, phono3py 4.13 and FourPhonon 1.3, with our own scripts for the force constants", "known_error": "In our tests near 300 K, some in PBEsol, crystals that were too anharmonic for this method or had imaginary modes came out at 0.3 to 4 times the measured value."}, "notes": ["The crystal is taken as perfectly ordered, and any mixing of its elements on one kind of site, as in a solid solution, would usually lower the conductivity, and greatly if their masses differ widely.", "Wavevectors q are in the reciprocal axes of the conventional cell."], "caution": "Some of these results are doubtful; see the notes after them.", "values": {"conductivity_W_per_m_K": null}, "structure": {"cell": {"a": 6.278}, "sites": [["Li", "4a", 0, 0, 0], ["Cd", "4b", 0.5, 0.5, 0.5], ["As", "4c", 0.25, 0.25, 0.25]], "relaxed_in": "r²SCAN", "starting_structure": "a calculated one from the Materials Project"}, "ground_state": {"method": "r²SCAN", "program": "dft", "energy_above_hull_meV_per_atom": 0, "magnetic_order": "none"}, "notes_on_the_results": {"notes": ["The conductivity isn't settled, since in displacements as large as thermal motion's at 600 K the cubic forces are 35.7% of the harmonic ones, and we trust force constants of the lattice at rest only up to 30%. The fitted force constants give no imaginary phonon.", "Its phonons' widths are on average 9.2% of their frequencies, where we trust this perturbation theory only up to 8%. Without four-phonon scattering, whose calculated rates are unsure once they are so high, the mean width would be 3.3%. The solution itself came to 3.13 W/(m K), as a mean over directions. That and the figures below may be far off, and count as no values. In our tests, crystals that were too anharmonic mostly came out at 0.4 to 0.9 times their measured conductivities, but CuI at 4 times. The force constants were fitted to the forces in 78 randomly displaced supercells, with Born charges found by perturbation theory with r²SCAN.", "The heat capacity is 1.97 MJ/(m³ K). In displacements as large as classical thermal motion's, the cubic forces are 36% of the harmonic ones. The strongest bonds set that figure, which says little of a loosely held atom. Over all the modes, most of which carry little heat, the phonons' widths are on average 9.2% of their frequencies, and would be 3.3% without four-phonon scattering. Four-phonon collisions make 32% of the scattering of those that carry the heat.", "Half of the heat is carried by phonons below 36 cm⁻¹, and nine tenths below 64, in a spectrum that reaches 308 and whose widest gap runs from 182 to 259. Half is carried by free paths of over 87 nm, in modes that hold 0.21% of the heat capacity. Half is carried by phonons that are faster than 2.4 km/s, and half by those that live longer than 28 ps. These medians follow whichever modes still carry the heat, so more scattering can raise them.", "By frequency, 31% of the heat is carried below 20 cm⁻¹, and from there, in steps of 10 cm⁻¹, the shares are 16, 7, 23, 8, 9 and 4%, with 3% above 80. By branch, counted from the lowest at each wavevector, the first 6 carry 33, 34, 32, 0, 0 and 0%, and the other 3 together 0%.", "These are the 8 modes with the largest shares of the heat on this mesh of 4,913 wavevectors, each with its number of equivalent wavevectors, its frequency, speed and lifetime, and their joint share: branch 1 at q = (1/17, 1/17, 1/17), ×8, 13 cm⁻¹, 2.4 km/s, 370 ps, 13.3%; branch 2 at q = (1/17, 1/17, 1/17), ×8, 13 cm⁻¹, 2.4 km/s, 370 ps, 13.3%; branch 3 at q = (3/17, 1/17, 1/17), ×24, 43 cm⁻¹, 3.9 km/s, 29 ps, 6.2%; branch 3 at q = (1/17, 1/17, 1/17), ×8, 24 cm⁻¹, 4.3 km/s, 36 ps, 4.4%; branch 3 at q = (2/17, 0, 0), ×6, 26 cm⁻¹, 4.1 km/s, 48 ps, 3.7%; branch 3 at q = (2/17, 2/17, 2/17), ×8, 46 cm⁻¹, 4.0 km/s, 34 ps, 2.5%; branch 2 at q = (2/17, 0, 0), ×6, 16 cm⁻¹, 2.5 km/s, 81 ps, 2.3%; branch 1 at q = (2/17, 0, 0), ×6, 16 cm⁻¹, 2.5 km/s, 81 ps, 2.3%. The modes nearest Γ also stand for the longer waves that the mesh misses, so their shares, and those of the lowest frequencies, depend on the mesh. The four-phonon rates are sampled at random, so the lifetime and share of a mode that is scattered mostly that way can be far off.", "It would be 60% higher without four-phonon scattering, 1% higher with one isotope of each element, and 1% lower by relaxation times, which treat every collision as resisting the flow. Tunnelling between modes gives 4% of it, or 0.12 W/(m K), which is left out of the shares of the heat above. Our own correction for the longest sound waves, which phono3py's mesh samples poorly, gives 17% of the conductivity. In grains of 100 nm, whose walls scatter every phonon, it is 1.60 W/(m K), or 51% as much. That includes 0.11 W/(m K) of tunnelling, which was calculated again with the walls' scattering added to the modes' widths. Of the heat in those grains, tunnelling aside, half is carried below 47 cm⁻¹ and nine tenths below 71, and the lowest three branches carry 99%. Tunnelling isn't calculated again for the mean values without four-phonon scattering and with one isotope of each element, but is held at 0.12 W/(m K).", "By the fitted force constants, the lowest optical mode at Γ is 153 cm⁻¹, with 59% of its kinetic energy on As and 41% on Cd; and the lowest mode of the waves that double the cell, at L, is 54 cm⁻¹, moving the atoms mostly across the wavevector, with 67% of its kinetic energy on Cd and 32% on As. A mode can be low because its atoms are heavy, so these shares needn't show which atom is held most loosely.", "At 600 K its phonons are strongly damped. Heat then also shifts their frequencies, which is left out, and can change the value by a third or more.", "A separate calculation of its harmonic spectrum, by frozen waves, found no imaginary mode at its own wavevectors.", "The remaining notes are on the crystal's structure and ground state.", "Learned potentials relaxed some other structures of this formula and put them higher, and DFT didn't calculate them, so one may still be lower.", "In r²SCAN, a gap as narrow as this crystal's is often half the real one, or less."]}, "run_times": {"this_property": ["Drawing of randomly displaced supercells: 1 s on 4 vCPUs (AMD EPYC).", "r²SCAN single point, 82 runs: from 8 s (24 atoms, 36 k-points) to 45 s (30 atoms, 80 k-points) on 16 vCPUs (AMD EPYC), summing to 24 min.", "r²SCAN DFPT permittivity and Born charges with their ground state (3 atoms, 9×9×9 k-mesh, further k-points of its own for the field's response): 16 s on 4 vCPUs (AMD EPYC).", "phono3py and FourPhonon, phonon Boltzmann transport with three-phonon scattering and randomly sampled four-phonon processes, after a fit of force constants to given forces (3 atoms, 4,913 three-phonon q-points): 1.7 min on 16 vCPUs (AMD EPYC).", "Together these used 6.9 vCPU-hours."]}}